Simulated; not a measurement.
{"material": "amorphous SiO₂/largely crystalline HfO₂ with an oxide layer of Be", "family": "dipole layers between amorphous silica and largely crystalline hafnia", "design": {"dopant": "Be", "codopant": null, "share": 50}, "added_cations_1e14_per_cm2": {"Be": 7.26}, "method": "Learned potentials made this structure. NEP89 quenched the two films, and PET-MAD relaxed them, and then, with every mass set to 25 u, melted the middle of the stack at 5000 K, held it at 3200 K for 4.5 ps, cooled it to 1400 K in 9 ps and then to 100 K, and relaxed it. r²SCAN at 500 eV (PAW, Γ point, dipole correction) then relaxed it for up to 12 steps, towards 0.12 eV/Å. Atoms tagged 0 stayed where the potentials put them, and those tagged 2 moved as one body. The undoped stacks' and crystalline oxides' values were calculated beforehand in the DFT code, with the same PAW files. A threshold shift is the vacuum step of a blank, which is the same stack with a layer of HfO₂, less this stack's.", "check_against_measurements": "This method missed its check: for six elements, differences between mean shifts were 0.32 V off, where 0.25 was allowed and predicting no change gives 0.44. That supports a large change's direction, and not its size. The other quantities are unchecked. No measured shift was compared for Be.", "limits": "There is no silicon channel, gate metal or fixed charge, and the layer was put at the interface by hand. The potentials have no explicit long-range electrostatics. PET-MAD's energies favour large dipoles more than r²SCAN's do, so it probably exaggerates differences between layers. The slab's free faces can set its gap. The melt's height is fixed by an assumed volume for each oxide, which the added thickness mostly repeats.", "note": "This is one small glass. Its step scatters from glass to glass by 0.6 to 1.2 V, depending on the layer, so only the mean of many is a prediction. A state's shares are as the DFT code divides it among the atoms, and another division would give other shares.", "zero_of_the_shifts": "The blank only adds HfO₂ to HfO₂, which should shift nothing, yet its vacuum step lies 0.26 ± 0.05 V from that of the stack with no layer, for an unknown cause. So the zero of these shifts is unsure by about that much, and those from the blank were mostly more negative than the measured ones.", "threshold_shift_of_all_cells_V": {"mean": 0.151, "standard_error": 0.078, "cells": 127, "mean_from_the_stack_with_no_layer": 0.411}, "r2SCAN": {"vacuum_step_hafnia_less_silica_eV": -2.153, "slab_gap_eV": 3.91, "highest_filled_state_shares": {"O": 0.94, "Si": 0.04, "Hf": 0.0, "Be": 0.02}, "lowest_empty_state_shares": {"O": 0.4, "Si": 0.0, "Hf": 0.6, "Be": 0.0}, "threshold_shift_V": 0.292, "largest_force_left_eV_per_angstrom": 0.098, "dopants": {"Be": {"effective_coordination_number": 3.4, "oxygen_bond_angstrom": 1.618, "share_of_its_oxygens_on_Si": 0.33, "share_of_its_oxygens_on_Hf": 0.81}}, "Si_O_Si_bridges": 43, "oxygens_on_one_Si": 10, "O_O_bonds": 0}, "structure_from_the_learned_potentials": {"cell_angstrom": [10.5, 10.5, 27.0], "elements": "O O O O Si O Si O O O O O Si O O Si Si Si O Si Si O O O Si O Si O O Si O O O Si O O O O O Si Si O O Si O O O O O Si Si O O O O O O Si Si O Si O O O Si Si O O Si O O Si O Hf Hf O O O O O O O O O O O O Hf O O Hf Hf O O O Hf Hf O O Hf O Hf Hf O Hf Hf Hf Hf O O Hf O Hf O O O O O O O O O O Hf O O O O Hf Hf Hf Hf O O O O Hf O Hf O O Hf O O Be Be Be O O Be O O O Be Be O Be O Be O", "tags": "0100111100100001010001101111000100100000111011001000101111110001101011012121122222111221122212221112111211211122221211112111212221121222222121111111111111111111", "positions_angstrom": [[7.958, 3.794, 7.421], [6.248, 8.512, 9.788], [5.118, 6.359, 5.121], [9.864, 5.05, 5.87], [2.847, 9.85, 9.243], [0.86, 2.911, 9.613], [4.515, 4.206, 10.108], [4.763, 0.649, 18.409], [9.252, 0.925, 7.572], [0.346, 1.408, 5.44], [4.79, 3.608, 11.617], [6.62, 9.999, 7.435], [1.799, 3.466, 8.384], [5.679, 4.941, 7.21], [5.818, 0.955, 5.262], [1.401, 8.27, 11.299], [1.825, 1.175, 6.117], [6.078, 8.741, 11.4], [1.164, 7.209, 6.328], [4.845, 2.131, 5.813], [5.746, 4.946, 5.577], [5.978, 3.824, 9.438], [7.005, 2.318, 11.942], [1.703, 10.051, 6.123], [1.033, 1.41, 10.271], [7.181, 8.187, 12.445], [8.593, 5.623, 11.544], [9.88, 4.66, 11.625], [5.318, 7.782, 7.451], [0.31, 5.913, 6.902], [3.46, 8.271, 5.776], [2.199, 6.912, 11.736], [8.858, 8.914, 8.602], [5.643, 9.071, 8.384], [4.706, 7.988, 11.88], [2.117, 8.838, 8.201], [7.311, 4.863, 5.112], [4.976, 3.59, 5.061], [1.847, 2.175, 7.405], [2.095, 8.552, 6.603], [9.48, 7.507, 9.249], [2.591, 9.151, 10.666], [7.787, 0.716, 9.784], [9.296, 1.217, 5.943], [0.924, 9.004, 12.667], [3.278, 3.766, 9.122], [4.357, 10.012, 8.702], [9.771, 6.56, 7.927], [8.513, 6.613, 10.238], [6.4, 3.652, 7.894], [5.002, 7.804, 5.851], [8.697, 2.614, 5.367], [0.25, 7.879, 10.22], [8.28, 0.032, 5.394], [10.35, 0.354, 9.826], [8.634, 0.328, 12.185], [4.276, 5.798, 10.427], [9.035, 0.062, 8.932], [7.341, 0.858, 11.352], [9.074, 6.402, 12.981], [6.719, 10.214, 5.798], [3.318, 1.574, 5.539], [5.481, 2.404, 7.323], [1.262, 1.323, 11.838], [8.969, 0.201, 13.741], [8.514, 4.124, 5.925], [2.341, 0.84, 9.462], [6.064, 8.851, 5.173], [6.242, 3.682, 12.402], [7.137, 4.95, 11.839], [1.253, 4.799, 7.634], [3.821, 6.611, 11.75], [6.178, 2.38, 20.116], [8.865, 9.437, 17.731], [7.643, 2.378, 21.508], [7.763, 0.77, 14.628], [9.899, 4.237, 18.219], [0.925, 5.881, 20.119], [0.925, 9.385, 20.115], [0.928, 2.384, 20.125], [8.901, 9.394, 19.918], [3.689, 7.634, 21.874], [6.871, 5.684, 16.912], [0.176, 2.542, 16.532], [2.245, 3.753, 17.858], [6.495, 4.126, 21.938], [3.652, 9.395, 19.919], [0.938, 0.747, 15.967], [7.665, 7.718, 18.23], [3.687, 4.132, 21.885], [5.065, 7.629, 20.409], [7.647, 5.878, 21.507], [7.609, 8.93, 16.059], [1.25, 7.633, 21.927], [8.903, 2.382, 19.926], [5.059, 0.631, 20.408], [5.99, 4.033, 16.035], [6.013, 7.408, 14.814], [5.07, 10.101, 14.322], [10.309, 0.634, 20.41], [3.918, 5.69, 16.038], [6.159, 7.593, 16.901], [3.561, 9.392, 17.881], [6.5, 7.629, 21.934], [2.973, 5.734, 17.771], [6.267, 0.408, 15.861], [7.648, 9.382, 21.504], [3.775, 2.326, 17.827], [0.067, 9.552, 16.505], [10.173, 7.61, 18.083], [2.397, 5.881, 21.504], [6.174, 9.38, 20.119], [2.396, 2.382, 21.513], [8.935, 4.133, 21.881], [1.142, 5.51, 16.622], [1.243, 0.631, 21.937], [3.439, 8.319, 14.457], [3.902, 5.831, 13.162], [2.267, 7.864, 17.445], [4.804, 4.1, 18.089], [8.934, 0.63, 21.883], [7.641, 3.206, 16.624], [5.077, 2.139, 16.194], [8.828, 6.056, 17.687], [6.492, 0.631, 21.933], [2.531, 0.622, 17.206], [3.685, 0.634, 21.881], [1.247, 4.135, 21.939], [10.312, 7.634, 20.406], [8.991, 2.304, 17.764], [7.958, 7.6, 14.199], [10.311, 4.13, 20.413], [0.895, 7.634, 15.15], [8.902, 5.884, 19.922], [8.939, 7.635, 21.875], [3.655, 5.879, 19.922], [2.396, 9.386, 21.503], [3.652, 2.386, 19.927], [5.059, 4.127, 20.413], [9.154, 6.373, 15.704], [6.176, 5.877, 20.122], [2.683, 6.439, 14.571], [4.67, 7.505, 18.305], [7.677, 0.63, 17.468], [1.21, 0.558, 13.125], [10.406, 5.319, 12.901], [0.794, 3.988, 17.196], [9.312, 9.099, 14.066], [6.066, 10.365, 11.566], [0.802, 8.093, 16.803], [10.402, 0.87, 14.113], [6.115, 3.868, 14.034], [10.075, 0.638, 18.337], [0.309, 8.536, 13.996], [3.489, 9.924, 14.338], [2.248, 0.341, 14.4], [0.221, 6.121, 15.36], [0.91, 5.425, 14.043], [4.993, 8.495, 14.316], [5.097, 9.366, 16.665]]}, "structure_after_r2SCAN": {"cell_angstrom": [10.5, 10.5, 27.0], "elements": "O O O O Si O Si O O O O O Si O O Si Si Si O Si Si O O O Si O Si O O Si O O O Si O O O O O Si Si O O Si O O O O O Si Si O O O O O O Si Si O Si O O O Si Si O O Si O O Si O Hf Hf O O O O O O O O O O O O Hf O O Hf Hf O O O Hf Hf O O Hf O Hf Hf O Hf Hf Hf Hf O O Hf O Hf O O O O O O O O O O Hf O O O O Hf Hf Hf Hf O O O O Hf O Hf O O Hf O O Be Be Be O O Be O O O Be Be O Be O Be O", "tags": "0100111100100001010001101111000100100000111011001000101111110001101011012121122222111221122212221112111211211122221211112111212221121222222121111111111111111111", "positions_angstrom": [[7.958, 3.794, 7.421], [6.172, 8.429, 9.768], [5.118, 6.359, 5.121], [9.864, 5.05, 5.87], [2.85, 9.838, 9.241], [0.889, 2.907, 9.63], [4.492, 4.221, 10.015], [4.486, 0.372, 18.076], [9.252, 0.925, 7.572], [0.346, 1.408, 5.44], [4.663, 3.549, 11.489], [6.62, 9.999, 7.435], [1.799, 3.466, 8.384], [5.679, 4.941, 7.21], [5.818, 0.955, 5.262], [1.355, 8.235, 11.235], [1.825, 1.175, 6.117], [6.0, 8.716, 11.347], [1.164, 7.209, 6.328], [4.845, 2.131, 5.813], [5.746, 4.946, 5.577], [5.983, 3.849, 9.426], [6.922, 2.28, 11.777], [1.703, 10.051, 6.123], [1.009, 1.393, 10.27], [7.141, 8.123, 12.279], [8.444, 5.524, 11.353], [9.651, 4.463, 11.361], [5.318, 7.782, 7.451], [0.31, 5.913, 6.902], [3.46, 8.271, 5.776], [2.138, 6.872, 11.719], [8.858, 8.914, 8.602], [5.643, 9.071, 8.384], [4.659, 7.919, 11.975], [2.117, 8.838, 8.201], [7.311, 4.863, 5.112], [4.976, 3.59, 5.061], [1.847, 2.175, 7.405], [2.095, 8.552, 6.603], [9.428, 7.49, 9.216], [2.596, 9.078, 10.643], [7.696, 0.694, 9.658], [9.296, 1.217, 5.943], [0.819, 8.99, 12.567], [3.285, 3.777, 9.035], [4.357, 10.012, 8.702], [9.771, 6.56, 7.927], [8.398, 6.583, 10.112], [6.4, 3.652, 7.894], [5.002, 7.804, 5.851], [8.697, 2.614, 5.367], [0.205, 7.812, 10.188], [8.28, 0.032, 5.394], [10.311, 0.361, 9.814], [8.505, 0.202, 11.993], [4.255, 5.828, 10.317], [9.011, 0.056, 8.907], [7.227, 0.813, 11.209], [9.016, 6.266, 12.754], [6.719, 10.214, 5.798], [3.318, 1.574, 5.539], [5.481, 2.404, 7.323], [1.215, 1.252, 11.835], [8.769, -0.024, 13.548], [8.514, 4.124, 5.925], [2.322, 0.81, 9.476], [6.064, 8.851, 5.173], [6.118, 3.611, 12.251], [6.97, 4.936, 11.751], [1.253, 4.799, 7.634], [3.76, 6.537, 11.673], [5.841, 2.086, 19.78], [8.558, 9.134, 17.405], [7.306, 2.084, 21.172], [7.514, 0.512, 14.391], [9.589, 3.961, 17.913], [0.588, 5.587, 19.783], [0.589, 9.091, 19.779], [0.591, 2.09, 19.789], [8.564, 9.1, 19.582], [3.352, 7.34, 21.538], [6.582, 5.428, 16.598], [-0.167, 2.3, 16.244], [1.928, 3.446, 17.544], [6.158, 3.832, 21.602], [3.316, 9.101, 19.583], [0.618, 0.479, 15.823], [7.342, 7.439, 17.906], [3.351, 3.838, 21.549], [4.728, 7.335, 20.073], [7.311, 5.583, 21.171], [7.379, 8.606, 15.737], [0.914, 7.339, 21.592], [8.567, 2.087, 19.59], [4.722, 0.337, 20.072], [5.62, 3.811, 15.814], [5.786, 7.162, 14.464], [4.818, 9.842, 14.021], [9.972, 0.34, 20.074], [3.668, 5.384, 15.762], [5.85, 7.333, 16.543], [3.272, 9.088, 17.554], [6.164, 7.334, 21.598], [2.664, 5.431, 17.474], [5.935, 0.192, 15.546], [7.311, 9.088, 21.168], [3.448, 2.018, 17.506], [-0.209, 9.221, 16.223], [9.864, 7.302, 17.787], [2.061, 5.587, 21.168], [5.838, 9.086, 19.783], [2.059, 2.088, 21.177], [8.598, 3.838, 21.546], [0.865, 5.222, 16.329], [0.907, 0.337, 21.601], [3.2, 8.057, 14.234], [3.815, 5.63, 12.992], [1.966, 7.552, 17.155], [4.481, 3.815, 17.805], [8.598, 0.336, 21.547], [7.229, 2.921, 16.453], [4.717, 1.886, 15.857], [8.504, 5.762, 17.38], [6.155, 0.337, 21.598], [2.204, 0.33, 17.049], [3.349, 0.34, 21.545], [0.91, 3.841, 21.603], [9.976, 7.34, 20.07], [8.652, 2.023, 17.449], [7.781, 7.36, 14.005], [9.975, 3.836, 20.078], [0.642, 7.336, 14.856], [8.565, 5.589, 19.586], [8.603, 7.341, 21.539], [3.318, 5.584, 19.586], [2.06, 9.091, 21.167], [3.316, 2.092, 19.591], [4.723, 3.833, 20.077], [8.919, 6.056, 15.418], [5.84, 5.582, 19.786], [2.44, 6.169, 14.293], [4.364, 7.215, 17.967], [7.381, 0.316, 17.153], [1.046, 0.321, 13.019], [10.22, 5.081, 12.639], [0.476, 3.707, 16.892], [9.125, 8.882, 13.836], [5.938, 10.338, 11.452], [0.508, 7.779, 16.517], [10.181, 0.651, 13.957], [5.946, 3.706, 13.863], [9.795, 0.36, 17.978], [0.108, 8.361, 13.804], [3.248, 9.65, 14.159], [2.029, 0.08, 14.34], [-0.013, 5.818, 15.064], [0.73, 5.11, 13.762], [4.747, 8.194, 13.794], [4.842, 9.122, 16.38]]}, "run_times": ["melt and quench of 2 cells with the learned potential PET-MAD, 64 runs (160 atoms): 2,552 to 5,423 s each on 4 vCPUs (AMD EPYC, Intel Xeon).", "r²SCAN relaxation, 127 runs (160 atoms): 100 to 763 s each on 16 vCPUs (AMD EPYC, Intel Xeon).", "HSE06 single point, 4 runs (160 atoms): 381 to 795 s each on 16 vCPUs (AMD EPYC, Intel Xeon)."]}